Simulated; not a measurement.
{"formula": "Rb3Nb2AsSe11", "space_group": "Cc", "property": "the gap in a hybrid made for molecules, with unscreened exchange at long range", "method": {"name": "a long-range corrected hybrid, starting from the crystal as relaxed in r²SCAN+rVV10", "program": "dft", "settings": {"hybrid": "CAM-B3LYP"}, "run_in": "CAM-B3LYP", "as_run": ["The DFT code calculated the crystal as relaxed in r²SCAN+rVV10, with no atom moved, in CAM-B3LYP, which has 19% exact exchange at short range and 65% at long range, with parameters fitted to molecules."], "in_general": "CAM-B3LYP (Yanai et al., 2004) and LC-ωPBE (Vydrov and Scuseria, 2006) lack a crystal's screening. Spin–orbit coupling and zero-point motion are left out. Allowing for those, in our tests CAM-B3LYP's gaps were 1 to 3 eV too wide in semiconductors and main-group oxides, and LC-ωPBE's 4 to 5, reaching 5 and 7 with partly filled d shells. CAM-B3LYP was within about 1 eV in alkali halides and alkaline-earth fluorides. The DFT code gives the levels and the moments. Our own scripts find the band edges, taking levels between the k-mesh's points from a like hybrid of shorter range."}, "notes": ["The DFT code calculated the crystal as relaxed in r²SCAN+rVV10, with no atom moved, in CAM-B3LYP, which has 19% exact exchange at short range and 65% at long range, with parameters fitted to molecules."], "structure": {"cell": {"a": 15.099, "b": 13.216, "c": 10.045, "beta": 99.97}, "sites": [["Rb", "4a", 0, 0.0676, 0], ["Rb", "4a", 0.1114, 0.4211, 0.7562], ["Rb", "4a", 0.2482, 0.0783, 0.6703], ["Nb", "4a", 0.1993, 0.2283, 0.2735], ["Nb", "4a", 0.3822, 0.2957, 0.0871], ["As", "4a", 0.4641, 0.1577, 0.8219], ["Se", "4a", 0.0334, 0.168, 0.6738], ["Se", "4a", 0.0882, 0.3101, 0.0775], ["Se", "4a", 0.1176, 0.343, 0.4311], ["Se", "4a", 0.1298, 0.0792, 0.3315], ["Se", "4a", 0.2028, 0.2056, 0.0145], ["Se", "4a", 0.296, 0.4635, 0.0263], ["Se", "4a", 0.3052, 0.4059, 0.2493], ["Se", "4a", 0.3307, 0.2514, 0.4792], ["Se", "4a", 0.3679, 0.1613, 0.2927], ["Se", "4a", 0.3948, 0.3198, 0.8294], ["Se", "4a", 0.3943, 0.1, 0.0102]], "relaxed_in": "r²SCAN+rVV10", "starting_structure": "a measured one from the Crystallography Open Database"}, "values": {"band_gap_by_CAM-B3LYP_in_eV": 4.58}, "notes_on_the_results": {"notes": ["Band gap (CAM-B3LYP): 4.58 eV, indirect, from Γ to a point near k = (0.88, 0.06, −0.54). The least direct gap is 4.66 eV, at a point near k = (0.67, 0, 0.42). r²SCAN+rVV10's own gap is 1.43 eV, and its least direct gap is 1.50 eV. Here k is in the reciprocal axes of the conventional cell."]}, "run_times": {"this_calculation": ["CAM-B3LYP single point (34 atoms, 8 k-points): 4.2 min on 32 vCPUs (AMD EPYC).", "The DFT code, double-range-separated hybrid single point with band energies (34 atoms, 8 k-points, bands at 5 k-points): 7.2 min on 32 vCPUs (AMD EPYC).", "Together these used 6.1 vCPU-hours."]}}